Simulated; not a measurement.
{"formula": "ThPuTe6", "space_group": "Amm2", "property": "relaxed structure and formation energy", "method": {"name": "r²SCAN+rVV10", "program": "dft", "known_error": "On compounds of Pa to Cm in our tests, with or without rVV10, it missed over 50 measured formation enthalpies by 0.07 to 0.08 eV per atom and 147 volumes by 2.2% on average."}, "notes": ["A learned potential took the relaxation's first steps, and DFT finished it. No distortion of lower symmetry was looked for, except any that an order of spins or orbitals brings, so the crystal may be unstable against one.", "The values with spin–orbit coupling rest on a further run, with no atom moved and the spins started along c. All the others leave it out. With Pa to Cm we haven't tested the coupling's effect on the formation energy against measurement, and it can differ much between functionals and between programs.", "The hull is built from a list of measured and predicted phases of these elements, in the same method. Most of those were relaxed by a learned potential and then loosely by DFT, which in a few left the potential's cell as it was.", "In our tests the cohesive energies of Th to Cm missed by up to 1 eV per atom.", "The density takes Pu's mass number as 244.", "The states at the Fermi level are averaged over about 0.1 eV.", "A label such as Te1 counts that element's sites, in the structure's order.", "Our list of phases has no other structure of this formula, so none was compared.", "A partly filled 5f shell has several states in r²SCAN, and a calculation can end in one that is up to 0.1 eV per atom above the lowest, with another gap and another ranking of the magnetic orders. In our tests, r²SCAN's volumes for metals with moments on plutonium ran from 6% too small to 10% too large.", "The moments on plutonium are the spins alone, without the orbital moment, which opposes the spin and is usually as large or larger. The real moments on plutonium, and their order, may be quite different, and in many such metals they vanish. With five 5f electrons plutonium's real moment is about 1 μB at most, and with six it is zero, so a larger spin here doesn't mean a larger real moment.", "Thorium and plutonium have no stable isotopes, so this crystal is radioactive.", "DFT can miss strong correlation in the 5f bands of plutonium, so the real states at the Fermi level may be quite different.", "r²SCAN+rVV10 can give a metal moments that are too large, or that the real one lacks, and can choose the wrong order."], "caution": "Some of these results are doubtful; see the notes after them.", "structure": {"cell": {"a": 4.428, "b": 4.425, "c": 25.483}, "sites": [["Th", "2a", 0, 0, 0], ["Pu", "2b", 0.5, 0, 0.3334], ["Te", "2a", 0, 0, 0.2375], ["Te", "2a", 0, 0, 0.5938], ["Te", "2a", 0, 0, 0.8724], ["Te", "2b", 0.5, 0, 0.094], ["Te", "2b", 0.5, 0, 0.4615], ["Te", "2b", 0.5, 0, 0.7379]], "relaxed_in": "r²SCAN+rVV10", "before_relaxation": {"source": "a calculated one from the Alexandria database", "space_group": "Amm2", "cell": {"a": 4.432, "b": 4.431, "c": 26.401}, "sites": [["Th", "2a", 0, 0, 0], ["Pu", "2b", 0.5, 0, 0.3392], ["Te", "2a", 0, 0, 0.2491], ["Te", "2a", 0, 0, 0.5922], ["Te", "2a", 0, 0, 0.8764], ["Te", "2b", 0.5, 0, 0.0922], ["Te", "2b", 0.5, 0, 0.464], ["Te", "2b", 0.5, 0, 0.7492]]}}, "values": {"formation_energy_eV_per_atom": -1.04, "energy_above_hull_meV_per_atom": 12, "cohesive_energy_eV_per_atom": 4.17, "band_gap_eV": 0.0, "states_at_fermi_level_per_eV_per_atom": 0.35, "unenhanced_sommerfeld_coefficient_mJ_per_K2_per_mol_of_atoms": 0.82, "density_g_per_cm3": 8.26, "volume_Å3_per_atom": 31.21, "magnetic_order": "antiferromagnetic", "kind_of_order_is_decided_in_this_method": true, "net_moment_μB_per_formula_unit": 0.0, "formation_energy_with_spin_orbit_eV_per_atom": -1.025, "band_gap_with_spin_orbit_eV": 0.0, "states_at_fermi_level_with_spin_orbit_per_eV_per_atom": 0.34, "dimensions_of_bonding": 2, "is_polar": true, "nearest_neighbours_Å": {"Te–Te": 3.13, "Th–Te": 3.25, "Pu–Te": 3.27}, "neighbours": {"Th": "9 Te (1 at 3.25, 4 at 3.26 and 4 at 3.28 Å)", "Pu": "9 Te at 3.27 to 3.30 Å", "Te1 and Te6": "4 Te at 3.13 Å and 2 Pu at 3.29 to 3.30 Å", "Te2 and Te4": "4 Te at 3.13 Å and 2 Th at 3.26 Å", "Te3": "1 Th at 3.25 Å and 4 Pu at 3.28 Å", "Te5": "1 Pu at 3.27 Å and 4 Th at 3.28 Å"}, "lowest_mixture_of_other_formulas": [{"formula": "PuTe3", "space_group": "Cmcm", "share_of_atoms": 0.5, "formation_energy_eV_per_atom": -0.963, "structure_is_from": "the Materials Project"}, {"formula": "ThTe3", "space_group": "P2_1/m", "share_of_atoms": 0.5, "formation_energy_eV_per_atom": -1.141, "structure_is_from": "the Materials Project"}], "energy_above_that_mixture_meV_per_atom": 12}, "notes_on_the_results": {"notes": ["Through its 9 Te, Th shares faces with 4 Th, edges with 4 Pu, and corners with 4 Th. Through its 9 Te, Pu shares faces with 4 Pu, edges with 4 Th, and corners with 4 Pu.", "The strongest bonds, judged by their lengths, form layers, and the shortest contact between those is Te–Te at 4.28 Å.", "The formation energy is relative to fcc Th, distorted δ-Pu (not its usual form, antiferromagnetic in r²SCAN+rVV10, unlike the real metal) and trigonal Te.", "Relaxing the crystal in its magnetic order failed or led to another order, so its structure is not its own minimum."]}, "run_times": {"relaxation_and_ground_state": ["The learned potential PET-OMat, first guess at the structure, which DFT may not use (8 atoms): 6 s on 4 vCPUs (AMD EPYC).", "r²SCAN+rVV10 single point, 2 runs (8 atoms, spin-polarised): 2.3 min (60 k-points) and 3.3 min (160 k-points, light settings) on 4 vCPUs (Intel Xeon).", "r²SCAN+rVV10 single point, 6 runs (spin-polarised, light settings): from 54 s to 93 s (both of those: 16 atoms, 80 k-points) on 16 vCPUs (Intel Xeon), summing to 7.4 min.", "r²SCAN+rVV10 single point (16 atoms, 180 k-points, spin-polarised): 20 min on 32 vCPUs (Intel Xeon).", "r²SCAN+rVV10 relaxation, 4 runs (spin-polarised): from 7.3 min (8 atoms, 243 k-points, 8 steps) to 28 min (16 atoms, 84 k-points, 7 steps) on 16 vCPUs (Intel Xeon), summing to 55 min.", "r²SCAN+rVV10 relaxation, 3 runs (16 atoms, spin-polarised): from 27 min (180 k-points, 5 steps) to 82 min (240 k-points, 5 steps) on 32 vCPUs (Intel Xeon), summing to 2.5 h.", "r²SCAN+rVV10 relaxation, with its SCF unconverged (16 atoms, 240 k-points, spin-polarised): 27 min on 16 vCPUs (Intel Xeon).", "r²SCAN+rVV10 single point with band energies, with its SCF unconverged (16 atoms, 180 k-points, bands at 152 k-points, spin-polarised): 16 min on 16 vCPUs (Intel Xeon).", "r²SCAN+rVV10 single point with band energies (16 atoms, 180 k-points, bands at 152 k-points, spin-polarised): 17 min on 16 vCPUs (Intel Xeon).", "r²SCAN+rVV10 single point with density of states (16 atoms, 48 k-points, 384-point k-mesh for the density of states, spin-polarised): 12 min on 16 vCPUs (Intel Xeon).", "r²SCAN+rVV10+SOC single point with density of states (16 atoms, 48 k-points, 384-point k-mesh for the density of states): 23 min on 16 vCPUs (Intel Xeon).", "Together these used 132 vCPU-hours."]}}